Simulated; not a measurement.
{"material": "amorphous SiO₂/largely crystalline HfO₂ with an oxide layer of 75% Sc and 25% Ge", "family": "dipole layers between amorphous silica and largely crystalline hafnia", "design": {"dopant": "Ge", "codopant": "Sc", "share": 75}, "added_cations_1e14_per_cm2": {"Ge": 1.81, "Sc": 5.44}, "method": "Learned potentials made this structure. NEP89 quenched the two films, and PET-MAD relaxed them, and then, with every mass set to 25 u, melted the middle of the stack at 5000 K, held it at 3200 K for 4.5 ps, cooled it to 1400 K in 9 ps and then to 100 K, and relaxed it. r²SCAN at 500 eV (PAW, Γ point, dipole correction) then relaxed it for up to 12 steps, towards 0.12 eV/Å. Atoms tagged 0 stayed where the potentials put them, and those tagged 2 moved as one body. The undoped stacks' and crystalline oxides' values were calculated beforehand in the DFT code, with the same PAW files. A threshold shift is the vacuum step of a blank, which is the same stack with a layer of HfO₂, less this stack's.", "check_against_measurements": "This method missed its check: for six elements, differences between mean shifts were 0.32 V off, where 0.25 was allowed and predicting no change gives 0.44. That supports a large change's direction, and not its size. The other quantities are unchecked. No measured shift was compared for Ge. Measured with Sc alone, in other stacks: −0.05 V for a whole film of its oxide, with fixed charge taken out (Adachi et al., ECS Transactions 11(4), 157, 2007).", "limits": "There is no silicon channel, gate metal or fixed charge, and the layer was put at the interface by hand. The potentials have no explicit long-range electrostatics. PET-MAD's energies favour large dipoles more than r²SCAN's do, so it probably exaggerates differences between layers. The slab's free faces can set its gap. The melt's height is fixed by an assumed volume for each oxide, which the added thickness mostly repeats.", "note": "This is one small glass. Its step scatters from glass to glass by 0.6 to 1.2 V, depending on the layer, so only the mean of many is a prediction. A state's shares are as the DFT code divides it among the atoms, and another division would give other shares.", "zero_of_the_shifts": "The blank only adds HfO₂ to HfO₂, which should shift nothing, yet its vacuum step lies 0.26 ± 0.05 V from that of the stack with no layer, for an unknown cause. So the zero of these shifts is unsure by about that much, and those from the blank were mostly more negative than the measured ones. This layer's mean shift is negative from the blank and positive from the stack with no layer, so the calculation doesn't show which way it moves a threshold.", "threshold_shift_of_all_cells_V": {"mean": -0.05, "standard_error": 0.074, "cells": 128, "mean_from_the_stack_with_no_layer": 0.215}, "r2SCAN": {"vacuum_step_hafnia_less_silica_eV": -0.983, "slab_gap_eV": 4.262, "highest_filled_state_shares": {"O": 0.96, "Si": 0.0, "Hf": 0.04, "Ge": 0.0, "Sc": 0.0}, "lowest_empty_state_shares": {"O": 0.49, "Si": 0.02, "Hf": 0.21, "Ge": 0.11, "Sc": 0.17}, "threshold_shift_V": -0.639, "largest_force_left_eV_per_angstrom": 0.088, "dopants": {"Ge": {"effective_coordination_number": 3.98, "oxygen_bond_angstrom": 1.765, "share_of_its_oxygens_on_Si": 0.25, "share_of_its_oxygens_on_Hf": 0.62}, "Sc": {"effective_coordination_number": 4.88, "oxygen_bond_angstrom": 2.075, "share_of_its_oxygens_on_Si": 0.39, "share_of_its_oxygens_on_Hf": 0.7}}, "Si_O_Si_bridges": 40, "oxygens_on_one_Si": 17, "O_O_bonds": 0}, "structure_from_the_learned_potentials": {"cell_angstrom": [10.5, 10.5, 29.0], "elements": "O Si O Si O O O Si Si Si Si O O O O O O O Si O O O O O O O O Si Si O O O Si Si Si Si O O O O O Si O Si Si O O Si O O O Si Si Si O O Si O O O O O O O O O O Si Si O O Si O O O O Hf O Hf O Hf O O O O O O O Hf O O O O Hf O Hf Hf Hf Hf Hf O O O O O O O O Hf Hf O O O O O O O O Hf Hf O O Hf O Hf O O Hf O Hf O Hf O O Hf O Hf O Hf Hf O Hf O O O O Ge O Sc O O Ge Sc O O O Sc Sc Sc O O O Sc O O", "tags": "111000110111011110001100110111010010110011110001111000000001000001000001122112111111121221121221221122221211112111222112122222222112112122121122111111111111111111111", "positions_angstrom": [[8.014, 4.169, 11.924], [3.174, 10.301, 15.008], [6.646, 2.671, 10.109], [8.991, 2.382, 6.588], [5.299, 9.043, 7.487], [9.316, 6.219, 5.502], [1.244, 8.668, 12.422], [9.495, 1.283, 11.498], [4.609, 7.704, 8.07], [1.704, 2.99, 11.209], [6.707, 4.102, 10.9], [1.82, 9.991, 10.14], [9.418, 9.768, 7.849], [0.173, 2.397, 11.282], [6.976, 5.307, 9.832], [3.513, 6.483, 12.04], [4.185, 5.362, 9.815], [3.86, 3.095, 8.375], [1.38, 1.75, 6.947], [6.755, 5.609, 5.494], [4.468, 0.812, 15.034], [4.538, 7.814, 9.686], [10.026, 8.776, 5.501], [5.055, 3.831, 6.235], [6.235, 6.984, 14.394], [8.702, 1.063, 10.12], [8.08, 2.36, 7.942], [4.586, 6.643, 10.818], [9.378, 5.502, 12.0], [9.943, 4.428, 13.194], [10.437, 7.407, 7.7], [8.475, 1.476, 12.744], [5.292, 5.45, 6.168], [2.692, 6.386, 6.519], [2.601, 0.784, 9.612], [8.342, 5.941, 9.128], [5.92, 7.135, 11.688], [9.449, 5.592, 10.318], [0.071, 2.704, 6.86], [8.96, 0.892, 5.883], [1.948, 4.042, 9.973], [10.499, 7.212, 16.074], [2.109, 3.649, 12.634], [0.73, 9.372, 11.095], [9.948, 10.167, 6.351], [8.339, 5.241, 7.687], [8.464, 3.611, 5.669], [7.48, 1.594, 9.221], [7.666, 8.863, 13.129], [0.547, 0.939, 17.103], [5.436, 4.252, 11.866], [4.161, 2.634, 6.853], [5.199, 0.071, 8.002], [8.218, 5.172, 6.068], [0.951, 0.298, 6.349], [2.693, 2.35, 6.181], [10.4, 7.28, 6.069], [2.547, 5.174, 7.612], [3.906, 0.121, 8.98], [10.302, 8.475, 10.129], [8.208, 7.57, 8.968], [5.4, 6.366, 7.535], [3.919, 6.022, 5.485], [6.625, 0.3, 8.71], [1.715, 1.569, 8.51], [2.751, 1.767, 10.888], [4.995, 1.237, 6.876], [9.597, 8.398, 8.699], [3.162, 4.442, 8.94], [3.12, 7.67, 7.413], [1.366, 6.71, 5.667], [6.869, 7.394, 12.973], [5.577, 8.218, 17.639], [1.838, 9.668, 23.511], [1.839, 6.17, 23.515], [8.21, 9.747, 19.422], [9.811, 8.1, 13.477], [1.837, 2.667, 23.512], [6.886, 9.906, 17.844], [10.145, 6.156, 19.725], [4.43, 1.04, 19.359], [2.774, 8.448, 18.988], [10.061, 2.481, 14.897], [5.357, 6.116, 19.796], [5.367, 2.71, 19.806], [4.243, 4.42, 21.502], [9.029, 7.359, 15.321], [9.493, 4.425, 21.501], [2.989, 7.918, 23.087], [5.402, 9.714, 19.857], [0.247, 9.743, 19.66], [9.497, 7.917, 21.502], [8.243, 2.558, 19.831], [2.986, 0.918, 23.084], [6.764, 0.92, 21.698], [1.514, 2.815, 17.952], [0.403, 9.668, 21.982], [5.654, 6.169, 21.986], [4.582, 7.925, 19.341], [9.47, 8.011, 19.233], [9.49, 0.924, 21.499], [1.518, 4.42, 21.697], [9.53, 9.672, 23.45], [9.528, 2.672, 23.452], [8.073, 7.508, 17.94], [9.531, 6.169, 23.457], [9.971, 3.499, 17.692], [7.103, 9.262, 15.938], [1.64, 9.73, 18.038], [9.247, 4.26, 19.415], [6.768, 4.421, 21.696], [0.209, 8.165, 17.447], [0.385, 2.653, 19.8], [7.479, 4.565, 18.394], [4.24, 0.919, 21.502], [7.09, 6.169, 23.515], [4.28, 9.67, 23.459], [2.8, 9.761, 16.48], [8.421, 3.253, 13.824], [8.235, 0.92, 23.083], [1.968, 3.327, 16.055], [4.28, 6.167, 23.455], [8.24, 7.919, 23.086], [1.523, 7.919, 21.696], [2.986, 4.417, 23.086], [7.087, 2.671, 23.513], [6.77, 7.918, 21.698], [5.65, 2.671, 21.985], [7.089, 9.668, 23.512], [9.286, 1.034, 19.316], [9.688, 10.167, 14.721], [5.651, 9.668, 21.986], [0.441, 5.684, 16.178], [8.19, 1.038, 17.532], [0.4, 2.67, 21.982], [0.097, 6.569, 12.464], [8.238, 4.42, 23.085], [1.514, 0.919, 21.695], [5.411, 4.432, 18.642], [0.402, 6.17, 21.986], [3.304, 3.974, 18.169], [6.786, 7.132, 16.362], [4.245, 7.925, 21.504], [4.277, 2.669, 23.454], [2.54, 1.108, 18.697], [4.571, 3.587, 14.663], [0.3, 0.924, 15.302], [5.251, 5.715, 16.948], [7.728, 10.414, 14.439], [7.893, 4.285, 15.385], [10.182, 10.365, 11.84], [5.372, 2.231, 15.458], [3.641, 4.653, 16.159], [1.841, 0.662, 14.517], [8.281, 6.594, 12.688], [5.752, 3.045, 16.975], [3.837, 4.572, 12.993], [0.923, 4.39, 14.701], [2.497, 7.524, 13.53], [6.995, 1.822, 14.87], [5.365, 0.618, 17.719], [0.88, 7.894, 14.85], [7.945, 3.104, 16.958], [2.759, 5.58, 14.537], [3.548, 9.053, 14.072]]}, "structure_after_r2SCAN": {"cell_angstrom": [10.5, 10.5, 29.0], "elements": "O Si O Si O O O Si Si Si Si O O O O O O O Si O O O O O O O O Si Si O O O Si Si Si Si O O O O O Si O Si Si O O Si O O O Si Si Si O O Si O O O O O O O O O O Si Si O O Si O O O O Hf O Hf O Hf O O O O O O O Hf O O O O Hf O Hf Hf Hf Hf Hf O O O O O O O O Hf Hf O O O O O O O O Hf Hf O O Hf O Hf O O Hf O Hf O Hf O O Hf O Hf O Hf Hf O Hf O O O O Ge O Sc O O Ge Sc O O O Sc Sc Sc O O O Sc O O", "tags": "111000110111011110001100110111010010110011110001111000000001000001000001122112111111121221121221221122221211112111222112122222222112112122121122111111111111111111111", "positions_angstrom": [[8.047, 4.1, 11.831], [3.165, 10.2, 14.688], [6.638, 2.63, 10.075], [8.991, 2.382, 6.588], [5.299, 9.043, 7.487], [9.316, 6.219, 5.502], [1.156, 8.616, 12.348], [9.523, 1.356, 11.389], [4.609, 7.704, 8.07], [1.656, 2.973, 11.158], [6.726, 4.064, 10.837], [1.861, 9.848, 10.014], [9.418, 9.768, 7.849], [0.074, 2.585, 11.138], [6.983, 5.291, 9.803], [3.543, 6.39, 11.945], [4.239, 5.336, 9.744], [3.86, 3.095, 8.375], [1.38, 1.75, 6.947], [6.755, 5.609, 5.494], [4.454, 0.711, 14.732], [4.503, 7.814, 9.674], [10.026, 8.776, 5.501], [5.055, 3.831, 6.235], [6.321, 6.784, 14.2], [8.734, 1.021, 10.04], [8.08, 2.36, 7.942], [4.612, 6.602, 10.747], [9.449, 5.386, 11.905], [9.924, 4.334, 13.151], [10.437, 7.407, 7.7], [8.473, 1.444, 12.612], [5.292, 5.45, 6.168], [2.692, 6.386, 6.519], [2.57, 0.722, 9.588], [8.342, 5.941, 9.128], [5.965, 7.079, 11.554], [9.495, 5.526, 10.229], [0.071, 2.704, 6.86], [8.96, 0.892, 5.883], [1.978, 4.056, 9.984], [10.6, 6.979, 15.887], [2.081, 3.576, 12.6], [0.744, 9.407, 11.041], [9.948, 10.167, 6.351], [8.339, 5.241, 7.687], [8.464, 3.611, 5.669], [7.489, 1.573, 9.198], [7.726, 8.755, 12.951], [0.55, 0.694, 16.909], [5.462, 4.215, 11.796], [4.161, 2.634, 6.853], [5.199, 0.071, 8.002], [8.218, 5.172, 6.068], [0.951, 0.298, 6.349], [2.693, 2.35, 6.181], [10.4, 7.28, 6.069], [2.547, 5.174, 7.612], [3.906, 0.121, 8.98], [10.2, 8.542, 10.167], [8.208, 7.57, 8.968], [5.4, 6.366, 7.535], [3.919, 6.022, 5.485], [6.625, 0.3, 8.71], [1.715, 1.569, 8.51], [2.628, 1.683, 10.888], [4.995, 1.237, 6.876], [9.597, 8.398, 8.699], [3.162, 4.442, 8.94], [3.12, 7.67, 7.413], [1.366, 6.71, 5.667], [6.936, 7.296, 12.813], [5.768, 7.903, 17.325], [1.98, 9.406, 23.149], [1.981, 5.909, 23.154], [8.377, 9.495, 19.043], [9.832, 7.947, 13.351], [1.978, 2.406, 23.15], [7.001, 9.62, 17.51], [10.339, 5.891, 19.406], [4.573, 0.762, 18.993], [2.922, 8.18, 18.59], [10.003, 2.308, 14.762], [5.503, 5.901, 19.499], [5.501, 2.409, 19.479], [4.385, 4.159, 21.14], [9.126, 7.06, 15.139], [9.634, 4.164, 21.139], [3.13, 7.657, 22.725], [5.556, 9.454, 19.484], [0.406, 9.505, 19.372], [9.638, 7.656, 21.14], [8.364, 2.277, 19.348], [3.127, 0.657, 22.722], [6.906, 0.659, 21.336], [1.628, 2.608, 17.712], [0.544, 9.407, 21.62], [5.795, 5.908, 21.624], [4.723, 7.67, 18.993], [9.61, 7.749, 18.945], [9.631, 0.663, 21.137], [1.66, 4.159, 21.335], [9.671, 9.411, 23.088], [9.669, 2.411, 23.09], [8.239, 7.14, 17.696], [9.673, 5.908, 23.096], [10.061, 3.294, 17.388], [7.283, 8.976, 15.652], [1.764, 9.501, 17.748], [9.336, 4.059, 19.073], [6.91, 4.16, 21.334], [0.315, 7.964, 17.211], [0.504, 2.393, 19.474], [7.527, 4.358, 18.162], [4.381, 0.658, 21.14], [7.232, 5.908, 23.153], [4.422, 9.409, 23.098], [2.829, 9.574, 16.134], [8.377, 3.186, 13.735], [8.376, 0.659, 22.722], [2.043, 3.115, 15.814], [4.422, 5.906, 23.093], [8.381, 7.658, 22.724], [1.665, 7.658, 21.334], [3.127, 4.156, 22.724], [7.228, 2.41, 23.151], [6.912, 7.657, 21.336], [5.791, 2.41, 21.624], [7.231, 9.407, 23.15], [9.454, 0.765, 18.896], [9.73, 9.973, 14.488], [5.793, 9.407, 21.625], [0.608, 5.484, 16.037], [8.288, 0.764, 17.129], [0.542, 2.409, 21.621], [0.205, 6.405, 12.369], [8.379, 4.159, 22.723], [1.656, 0.658, 21.333], [5.464, 4.184, 18.433], [0.544, 5.909, 21.624], [3.33, 3.803, 17.972], [6.964, 6.699, 16.133], [4.387, 7.664, 21.143], [4.418, 2.408, 23.092], [2.686, 0.878, 18.355], [4.598, 3.483, 14.53], [0.284, 0.759, 15.105], [5.298, 5.453, 16.744], [7.761, 10.294, 14.279], [7.824, 4.225, 15.306], [10.438, 10.601, 11.728], [5.357, 2.079, 15.279], [3.622, 4.558, 16.005], [1.819, 0.582, 14.286], [8.354, 6.515, 12.504], [5.772, 2.799, 16.823], [3.861, 4.49, 12.9], [0.995, 4.208, 14.501], [2.474, 7.407, 13.357], [6.999, 1.712, 14.709], [5.473, 0.331, 17.328], [0.931, 7.737, 14.697], [7.958, 2.822, 16.787], [2.802, 5.492, 14.385], [3.534, 8.998, 13.694]]}, "run_times": ["melt and quench of 2 cells with the learned potential PET-MAD, 64 runs (165 atoms): 1,991 to 5,880 s each on 4 vCPUs (AMD EPYC, Intel Xeon).", "r²SCAN relaxation, 128 runs (165 atoms): 129 to 1,307 s each on 16 vCPUs (AMD EPYC, Intel Xeon).", "HSE06 single point, 4 runs (165 atoms): 437 to 1,139 s each on 16 vCPUs (AMD EPYC, Intel Xeon)."]}